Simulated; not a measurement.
{"guest": "Sb", "face": "NiSi₂(111)", "about": "Sb in place of Si, from the face inwards. That bears on whether it gathers at the face of a growing film of NiSi2, or is buried in it. The face was cut from the crystal with a = 5.44 Å, with Si outermost.", "method": "Plane-wave PAW DFT in VASP 6.6.1, with its usual datasets at 450 eV. rev-vdW-DF2 made the structures, from the proposals of the learned potential PET-MAD. RPBE, BEEF-vdW and r²SCAN+rVV10 are single points on those, with all lengths scaled to each one's own lattice. The face is an ideal one, in a small cell with no other defect, and energies are electronic unless they say otherwise. The slab is Ni16Si32, 10.9 Å thick with its lowest 16 atoms held, in a cell of 0.51 nm² by 24.5 Å. Its k-mesh is 3×3 for structures and 5×5 for energies, which are extrapolated from a Gaussian smearing of 0.2 eV, and have a dipole correction. The slab's runs have no spin, and each state was tested for a magnet from one start in rev-vdW-DF2. Against rev-vdW-DF2's, lengths are +0.8% in RPBE, +0.3% in BEEF-vdW, -1.0% in r²SCAN+rVV10. The guest is counted from SbH3 less 3/2 H2, in the gas, and the atom that it replaces from solid Si, which needn't be in equilibrium with this compound.", "search": "One Si atom was replaced in each of 4 of its planes. At each site, PET-MAD relaxed 32 starts up to 1.5 Å off the site, and DFT the lowest one or two that stayed within 2.4 Å of it and left the other atoms on theirs. Any structure in which whole planes of the film had slid was set aside, even if lower, since these values are for the unfaulted film. The guest may be lower between the atoms, on top of the face, or where a neighbour has filled the site, none of which is sought here, and nor is any barrier.", "known_errors": ["Our check against measurements, mostly quoted ones, had only lone atoms in pure metals, with no halogen and only two on a lattice site. It added the interstitials' zero-point energies. For the deepest H's energy against the enthalpy of solution in the bulk, in 14 cases (H), rev-vdW-DF2 was off by a mean 0.11 eV (24% of their mean size), and by 21% in the changes between them, which met our mark. The first figure is 42% in RPBE, 52% in BEEF-vdW and 23% in r²SCAN+rVV10. For the face's state against the deepest, beside the enthalpy of segregation, in 15 cases (C, S, Si and H), rev-vdW-DF2 was off by a mean 0.29 eV (23% of their mean size), and by 56% in the changes between them, which missed our mark. The first figure is 25% in RPBE, 25% in BEEF-vdW and 30% in r²SCAN+rVV10. Those on a lattice site were off by 0.70 eV (50%) and 0.75 eV (79%), against measurements that we had marked beforehand as weak.", "In random samples, the differences between a case's states and tops moved by a mean 0.01 eV (1% of their mean size) and at most 0.10 eV, in 174 cases, with two more k-points each way in rev-vdW-DF2. Lone atoms' formation energies then moved by a mean 0.01 eV (1% of their mean size) and at most 0.14 eV, in 171 cases. The Bader charges' grid wasn't tested.", "Our DFT code, a second code with its own datasets, differed on the energies between states and tops by a mean 0.02 eV (1% of their mean size) and at most 0.14 eV, in 122 cases, and in r²SCAN+rVV10 by a mean 0.02 eV (1% of their mean size) and at most 0.15 eV, in 122 cases. It didn't repeat the formation energies.", "On lattice sites, a larger slab moved those differences in rev-vdW-DF2 by a mean 0.11 eV (13% of their mean size) and at most 0.53 eV, in 18 cases, and the formation energies by a mean 0.09 eV (5% of their mean size) and at most 0.59 eV, in 20 cases.", "Between the atoms, a larger slab moved those differences in rev-vdW-DF2 by a mean 0.08 eV (4% of their mean size) and at most 0.37 eV, in 9 cases, and the formation energies by a mean 0.05 eV (4% of their mean size) and at most 0.20 eV, in 9 cases.", "With three times the starts, on the same potential, 1 of 119 states and 1 of 15 tops were new or over 0.05 eV lower."], "sites": [{"site_under_the_outermost_atoms_Å": 0.0, "the_guest_lies": "in the site", "formation_energy_eV": {"rev-vdW-DF2": -1.84, "RPBE": -1.34, "BEEF-vdW": -1.74, "r²SCAN+rVV10": -1.78, "range": "0.50 eV, 30% of their mean size", "signs": "agree"}, "energy_over_that_at_4.6_Å_eV": {"rev-vdW-DF2": -2.13, "RPBE": -2.08, "BEEF-vdW": -2.15, "r²SCAN+rVV10": -2.52, "range": "0.44 eV, 20% of their mean size", "signs": "agree"}, "in_rev-vdW-DF2": {"move_off_the_site_Å": 0.59, "height_over_the_clean_face's_outermost_atoms_Å": 0.59, "nearest_neighbours_Å": {"Ni": [2.6, 2.6, 2.6], "Si": [2.99, 3.0, 3.0]}, "bader_charge_e": 0.29, "largest_move_of_a_film_atom_Å": 0.03, "it_and_its_neighbours_Å": "Sb 0.00 0.00 0.59; Ni -1.94 1.12 -0.73; Ni 1.94 1.12 -0.73; Ni 0.00 -2.24 -0.73; Si 0.00 2.21 -1.43; Si 1.92 -1.11 -1.43; Si -1.92 -1.11 -1.43"}}, {"site_under_the_outermost_atoms_Å": 1.4, "the_guest_lies": "in the site", "formation_energy_eV": {"rev-vdW-DF2": 0.33, "RPBE": 0.83, "BEEF-vdW": 0.48, "r²SCAN+rVV10": 0.73, "range": "0.50 eV, 84% of their mean size", "signs": "agree"}, "energy_over_that_at_4.6_Å_eV": {"rev-vdW-DF2": 0.04, "RPBE": 0.09, "BEEF-vdW": 0.07, "r²SCAN+rVV10": -0.01, "range": "0.10 eV, of values near zero", "signs": "too near zero to tell"}, "in_rev-vdW-DF2": {"move_off_the_site_Å": 0.09, "height_over_the_clean_face's_outermost_atoms_Å": -1.35, "nearest_neighbours_Å": {"Ni": [2.44, 2.44, 2.44, 2.51], "Si": [2.8, 2.8, 2.8, 2.84, 2.84, 2.84]}, "bader_charge_e": 0.29, "largest_move_of_a_film_atom_Å": 0.23, "it_and_its_neighbours_Å": "Sb 0.00 0.00 -1.35; Ni -2.01 -1.16 -0.60; Ni 2.01 -1.16 -0.60; Ni 0.00 2.32 -0.60; Ni 0.00 0.00 -3.86; Si 0.00 -2.33 0.21; Si -2.01 1.16 0.21; Si 2.01 1.16 0.21; Si 1.99 -1.15 -3.03; Si -1.99 -1.15 -3.03; Si 0.00 2.29 -3.03"}}, {"site_under_the_outermost_atoms_Å": 3.0, "the_guest_lies": "in the site", "formation_energy_eV": {"rev-vdW-DF2": 0.27, "RPBE": 0.71, "BEEF-vdW": 0.38, "r²SCAN+rVV10": 0.68, "range": "0.44 eV, 86% of their mean size", "signs": "agree"}, "energy_over_that_at_4.6_Å_eV": {"rev-vdW-DF2": -0.02, "RPBE": -0.02, "BEEF-vdW": -0.03, "r²SCAN+rVV10": -0.05, "range": "0.03 eV, of values near zero", "signs": "too near zero to tell"}, "in_rev-vdW-DF2": {"move_off_the_site_Å": 0.12, "height_over_the_clean_face's_outermost_atoms_Å": -2.92, "nearest_neighbours_Å": {"Ni": [2.48, 2.48, 2.48, 2.49], "Si": [2.82, 2.82, 2.82, 2.85, 2.85, 2.85]}, "bader_charge_e": 0.35, "largest_move_of_a_film_atom_Å": 0.29, "it_and_its_neighbours_Å": "Sb 0.00 0.00 -2.92; Ni -2.00 1.16 -3.79; Ni 2.00 1.16 -3.79; Ni 0.00 -2.32 -3.79; Ni 0.00 0.00 -0.43; Si -1.98 1.15 -1.27; Si 1.98 1.15 -1.27; Si 0.00 -2.29 -1.27; Si 0.00 2.28 -4.63; Si 1.98 -1.14 -4.63; Si -1.98 -1.14 -4.63"}}, {"site_under_the_outermost_atoms_Å": 4.6, "the_guest_lies": "in the site", "formation_energy_eV": {"rev-vdW-DF2": 0.29, "RPBE": 0.73, "BEEF-vdW": 0.41, "r²SCAN+rVV10": 0.74, "range": "0.45 eV, 83% of their mean size", "signs": "agree"}, "in_rev-vdW-DF2": {"move_off_the_site_Å": 0.07, "height_over_the_clean_face's_outermost_atoms_Å": -4.54, "nearest_neighbours_Å": {"Ni": [2.48, 2.48, 2.48, 2.49], "Si": [2.81, 2.81, 2.81, 2.83, 2.83, 2.83]}, "bader_charge_e": 0.31, "largest_move_of_a_film_atom_Å": 0.2, "it_and_its_neighbours_Å": "Sb 0.00 0.00 -4.54; Ni 0.00 2.32 -3.67; Ni 2.01 -1.16 -3.67; Ni -2.01 -1.16 -3.67; Ni 0.00 0.00 -7.03; Si -1.99 -1.15 -6.16; Si 0.00 2.30 -6.16; Si 1.99 -1.15 -6.16; Si -1.98 1.14 -2.87; Si 1.98 1.14 -2.87; Si 0.00 -2.29 -2.87"}}], "doubts": ["Some of these results are doubtful; see the notes after them."], "notes_on_the_results": {"doubts": ["The state at 1.4 Å isn't the lowest that was found. A structure with the guest over 2.4 Å from the site lies 0.62 eV lower, in rev-vdW-DF2 on the structures' mesh, and such structures weren't sought for themselves."]}, "run_times": ["rev-vdW-DF2 single points on a crystal at several volumes in VASP, 2 runs (2 to 3 atoms): 395 to 471 s each on 16 vCPUs (AMD EPYC).", "RPBE single points on a crystal at several volumes in VASP, 2 runs (2 to 3 atoms): 23 to 51 s each on 16 vCPUs (AMD EPYC).", "BEEF-vdW single points on a crystal at several volumes in VASP, 2 runs (2 to 3 atoms): 395 to 430 s each on 16 vCPUs (AMD EPYC).", "r²SCAN+rVV10 single points on a crystal at several volumes in VASP, 2 runs (2 to 3 atoms): 172 to 367 s each on 16 vCPUs (AMD EPYC).", "a search with the learned potential PET-MAD, 5 runs (48 atoms): 31 to 68 s each on 16 vCPUs (AMD EPYC).", "rev-vdW-DF2 relaxation of a slab in VASP, with the learned potential PET-MAD choosing the steps, 7 runs (48 atoms): 190 to 554 s each on 16 vCPUs (AMD EPYC, Intel Xeon).", "rev-vdW-DF2 single point on a slab in VASP, with Bader's charges by critic2, 5 runs (48 atoms): 316 to 932 s each on 16 vCPUs (AMD EPYC, Intel Xeon).", "RPBE, BEEF-vdW and r²SCAN+rVV10 single points on a slab in VASP, 5 runs (48 atoms): 1,254 to 2,431 s each on 16 vCPUs (AMD EPYC).", "rev-vdW-DF2 test for spin in VASP, 5 runs (48 atoms): 584 to 865 s each on 16 vCPUs (AMD EPYC, Intel Xeon).", "rev-vdW-DF2 relaxation of a molecule, and its single points in four functionals, in VASP, 2 runs (2 to 4 atoms): 132 to 213 s each on 16 vCPUs (AMD EPYC)."]}